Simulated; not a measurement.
{"material": "amorphous As₃₉Ge₁₈Te₂₈Se₁₅", "family": "selector and phase-change alloys", "design": {"base": "As", "second": "Ge", "second_percent": 18, "third": "Te", "third_percent": 28, "fourth": "Se", "fourth_percent": 15}, "nominal_atomic_percent": {"As": 39.0, "Ge": 18.0, "Se": 15.0, "Te": 28.0}, "method": "One cell of this glass, which learned potentials quenched from the melt and DFT then relaxed. One cell's values scatter about the glass's. The melts were cooled under a load, which was chosen to bring six trial glasses near their measured densities. So fast a quench leaves more disorder than a real glass has, and the composition may really crystallise or unmix. VASP then calculated the cells in r²SCAN+rVV10 at one k-point, without spin. A cell counts as relaxed if no force is over 0.15 eV/Å. A learned potential proposes how the ions follow a strain or a field, and directions in which it slides are pinned. That can leave one cell's modulus a fifth too high. The moduli are Voigt's averages, an upper bound. Neighbours are counted within 0.4 Å of the sum of their covalent radii but not across four-membered rings, and their means are over the atoms. The mean bond length averages each kind of bond's median. The formation energy is from the elements' crystals and molecules, whose runs had their own cutoff and k-meshes, with no correction. The electrons' responses are plain r²SCAN's. The spectrum is of independent electrons on a finer mesh, with the empty bands raised by HSE06's shift. Tauc's line is fitted where α is 100,000 to 400,000 per cm. The index is at 1550 nm, from that spectrum alone. The index leaves out the defects' absorption, below the Tauc gap or under 0.25 eV in r²SCAN. A nearly gapless cell's index can be a fifth from the others'.", "check_against_measurements": {"summary": "Against measurements on chalcogenide films and glasses, this method's mean error, and its root-mean-square error in a change, were: density 3% low and 4% (32 cases, and 1 with no value); Young's modulus 14% low and 20% (32 cases); index 7% high and 11% (18 cases); dielectric constant κ 4% high and 24% (8 cases, and 2 with no value); Tauc gap 22% low and 29% (27 cases). Over amorphous materials of all sorts, they were 1% high and 2% for 50 bond lengths, and 1% high and 13% for 53 coordination numbers. Between like materials the Tauc gap did no better than predicting no change. There were too few cases to judge dielectric constant κ. No formation energy or thermal conductivity was compared.", "properties": {"density": {"bar": "met", "least_change_taken_as_resolved": "10%"}, "Young's modulus": {"bar": "missed, with an error in a change of 20%, against a bar of 13% and 44% for predicting no change", "least_change_taken_as_resolved": "22%"}, "refractive index": {"bar": "missed, with an error in a change of 11%, against a bar of 3.5% and 22% for predicting no change", "least_change_taken_as_resolved": "13%"}, "mean bond length": {"bar": "missed, with an error in a change of 2.7% among films, against a bar of 2% and 22% for predicting no change", "least_change_taken_as_resolved": "4%"}, "mean coordination number": {"bar": "missed, with an error in a change of 13% (15% among films), against a bar of 10% and 69% for predicting no change", "least_change_taken_as_resolved": "17%"}}, "failed": {"Tauc gap, between like materials": "an error in a change of 29%, against a bar of 9% and 24% for predicting no change"}}, "atoms_in_the_cell": {"As": 40, "Ge": 18, "Se": 15, "Te": 28}, "density_g_per_cm3": 4.992, "youngs_modulus_gpa": 20.816, "mean_coordination": 2.752, "mean_bond_length_angstrom": 2.537, "formation_energy_ev_per_atom": 0.036, "static_dielectric_constant": 15.335, "refractive_index": 3.665, "tauc_gap_ev": 0.883, "bulk_modulus_gpa": 19.78, "shear_modulus_gpa": 7.857, "electronic_dielectric_constant": 11.54, "hse06_gap_between_levels_at_gamma_ev": 1.095, "failures": [], "structure_from_the_learned_potential": {"cubic_cell_side_angstrom": 14.437, "positions_angstrom": {"As": [[2.214, 3.882, 8.226], [0.314, 1.109, 6.037], [7.478, 1.367, 7.238], [2.935, 9.773, 4.935], [10.95, 5.298, 7.442], [9.45, 13.066, 5.409], [11.619, 3.362, 13.613], [14.263, 6.538, 13.887], [2.307, 7.419, 7.833], [9.548, 14.411, 7.48], [0.153, 4.107, 13.218], [0.625, 13.338, 5.027], [4.352, 12.578, 3.81], [2.721, 6.402, 0.391], [1.17, 2.671, 4.333], [10.549, 7.926, 0.534], [9.276, 9.554, 13.562], [11.467, 7.081, 9.073], [12.0, 9.239, 7.968], [3.474, 7.486, 5.655], [2.876, 10.904, 7.141], [9.48, 0.074, 3.406], [5.799, 1.701, 4.329], [10.268, 10.618, 2.742], [12.011, 9.848, 1.138], [11.429, 0.813, 13.589], [8.151, 0.922, 12.32], [12.95, 12.196, 10.292], [12.008, 2.625, 3.615], [10.422, 0.752, 11.27], [9.158, 0.928, 0.171], [11.856, 12.924, 4.864], [0.621, 5.637, 7.485], [11.165, 12.927, 2.458], [6.325, 13.723, 4.689], [2.042, 6.406, 3.951], [0.92, 13.883, 2.632], [7.333, 13.801, 2.412], [3.921, 6.971, 2.439], [13.935, 8.71, 6.444]], "Ge": [[2.351, 0.925, 13.526], [8.359, 7.179, 5.415], [0.579, 8.012, 2.694], [9.322, 3.375, 0.1], [8.647, 12.484, 10.015], [12.406, 0.912, 5.303], [7.722, 8.651, 8.964], [3.097, 11.97, 13.297], [2.921, 12.975, 5.799], [4.796, 7.857, 11.345], [0.541, 13.417, 10.981], [0.454, 10.682, 7.505], [2.466, 2.012, 11.288], [8.531, 5.156, 8.101], [4.097, 4.469, 14.03], [7.393, 5.842, 2.011], [2.993, 8.574, 13.812], [4.519, 13.885, 9.158]], "Se": [[2.325, 8.324, 11.542], [6.432, 1.605, 2.001], [11.2, 1.7, 7.198], [8.644, 9.114, 6.791], [6.906, 5.651, 6.44], [5.215, 10.427, 4.68], [8.111, 2.977, 8.975], [13.585, 6.298, 1.727], [7.99, 2.397, 5.143], [3.538, 0.374, 7.177], [9.285, 4.427, 2.25], [8.057, 6.511, 10.008], [9.125, 10.043, 10.241], [4.291, 14.058, 13.893], [7.485, 7.838, 3.304]], "Te": [[11.697, 6.786, 12.906], [11.369, 11.166, 13.393], [7.34, 4.152, 13.04], [8.146, 10.659, 1.209], [4.879, 1.749, 10.357], [3.05, 0.893, 2.874], [1.44, 9.893, 1.009], [5.178, 9.985, 13.382], [2.877, 12.167, 10.481], [6.536, 12.507, 8.308], [13.789, 6.055, 9.777], [5.176, 9.121, 9.024], [7.46, 12.856, 12.413], [2.246, 4.619, 11.623], [7.116, 6.732, 14.014], [5.11, 4.608, 2.552], [0.32, 13.723, 13.567], [1.875, 3.082, 0.651], [13.355, 12.813, 7.755], [13.459, 9.679, 4.041], [3.13, 3.727, 5.785], [4.092, 5.718, 8.792], [0.473, 1.285, 9.83], [10.775, 6.297, 5.063], [13.437, 1.263, 1.903], [13.929, 9.719, 9.856], [13.494, 4.309, 4.993], [10.888, 3.323, 11.108]]}}, "structure_relaxed_by_dft": {"cubic_cell_side_angstrom": 14.446, "positions_angstrom": {"As": [[2.159, 3.902, 8.136], [0.244, 1.132, 6.045], [7.475, 1.326, 7.254], [2.951, 9.849, 4.906], [10.96, 5.244, 7.375], [9.471, 13.035, 5.396], [11.696, 3.288, 13.819], [14.313, 6.536, 13.846], [2.213, 7.496, 7.75], [9.553, 14.385, 7.505], [0.18, 4.089, 13.2], [0.635, 13.327, 5.163], [4.417, 12.617, 3.911], [2.778, 6.463, 0.314], [1.093, 2.595, 4.256], [10.636, 7.916, 0.574], [9.398, 9.532, 13.542], [11.475, 6.994, 9.082], [12.005, 9.127, 7.93], [3.465, 7.552, 5.627], [2.862, 10.935, 7.166], [9.489, 0.066, 3.415], [5.813, 1.785, 4.389], [10.343, 10.609, 2.732], [12.119, 9.849, 1.139], [11.309, 0.745, 13.87], [8.297, 0.888, 12.074], [12.795, 12.154, 10.338], [11.916, 2.62, 3.564], [10.726, 0.667, 11.423], [8.873, 1.047, 0.043], [11.893, 12.925, 4.811], [0.571, 5.655, 7.433], [11.177, 12.953, 2.423], [6.367, 13.838, 4.767], [2.047, 6.451, 3.917], [0.923, 13.76, 2.724], [7.299, 13.87, 2.455], [3.934, 6.994, 2.401], [14.056, 8.693, 6.492]], "Ge": [[2.21, 0.933, 13.564], [8.32, 7.235, 5.411], [0.645, 8.052, 2.558], [9.324, 3.467, 0.11], [8.719, 12.36, 9.976], [12.348, 0.909, 5.25], [7.701, 8.583, 8.92], [3.05, 11.972, 13.449], [2.952, 13.041, 5.882], [4.647, 7.312, 11.088], [0.44, 13.37, 11.023], [0.427, 10.779, 7.5], [2.432, 1.974, 11.324], [8.531, 5.07, 8.015], [4.158, 4.45, 14.036], [7.44, 5.989, 1.989], [3.123, 8.63, 13.737], [4.472, 13.856, 9.275]], "Se": [[2.362, 8.256, 11.492], [6.444, 1.684, 2.048], [11.176, 1.679, 7.192], [8.548, 9.18, 6.773], [6.901, 5.632, 6.373], [5.261, 10.458, 4.775], [8.119, 2.941, 9.01], [13.652, 6.269, 1.686], [8.045, 2.404, 5.19], [3.568, 0.415, 7.306], [9.274, 4.535, 2.266], [8.092, 6.448, 9.926], [9.122, 9.891, 10.248], [4.132, 14.08, 14.07], [7.446, 7.96, 3.332]], "Te": [[11.768, 6.822, 12.894], [11.524, 11.158, 13.383], [7.591, 4.485, 12.905], [8.26, 10.69, 1.155], [4.9, 1.654, 10.547], [2.976, 0.834, 2.986], [1.36, 9.969, 0.748], [5.149, 10.288, 13.535], [2.779, 12.124, 10.573], [6.458, 12.44, 8.41], [13.822, 6.024, 9.751], [5.138, 9.012, 9.064], [7.659, 12.813, 12.404], [2.256, 4.593, 11.588], [7.236, 6.989, 14.037], [5.194, 4.67, 2.459], [0.076, 13.87, 13.568], [1.857, 3.108, 0.682], [13.199, 12.794, 7.818], [13.521, 9.587, 4.072], [3.058, 3.757, 5.7], [4.076, 5.841, 8.706], [0.485, 1.219, 9.798], [10.748, 6.392, 5.063], [13.591, 1.249, 2.013], [13.805, 9.708, 9.882], [13.403, 4.291, 4.85], [11.063, 3.271, 11.286]]}}, "run_times": ["melt and quench on a learned NEP in LAMMPS, and an anneal on PET-MAD-S 1.6, 6 runs (99 to 101 atoms): 1,169 to 1,225 s each on 4 vCPUs (AMD EPYC).", "r²SCAN+rVV10 relaxation in VASP, 6 runs (99 to 101 atoms): 282 to 986 s each on 16 vCPUs (AMD EPYC, Intel Xeon).", "r²SCAN response to a field in VASP, with no result: 6,230 s on 16 vCPUs (AMD EPYC).", "r²SCAN+rVV10 elastic constants in VASP, 6 runs (99 to 101 atoms): 596 to 1,082 s each on 16 vCPUs (AMD EPYC, Intel Xeon).", "HSE06 levels in VASP, 4 runs (99 to 101 atoms): 172 to 251 s each on 16 vCPUs (AMD EPYC, Intel Xeon).", "r²SCAN optical spectrum in VASP, 4 runs (99 to 101 atoms): 416 to 1,192 s each on 16 vCPUs (AMD EPYC, Intel Xeon).", "r²SCAN response to a field in VASP, 3 runs (99 to 101 atoms): 2,056 to 2,233 s each on 16 vCPUs (AMD EPYC).", "r²SCAN+rVV10 force constants in VASP, 3 runs (99 to 101 atoms): 329 to 714 s each on 16 vCPUs (AMD EPYC, Intel Xeon)."]}